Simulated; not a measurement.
{"formula": "KVHSe2O7", "space_group": "P2_1/m", "property": "Bader charges", "method": {"name": "r²SCAN+U (U = 1 eV on V), with Bader's analysis of the density", "program": "our DFT code", "known_error": "In our tests on over 100 crystals, our DFT code's and VASP's mean charges of an element differed by 0.01 e in the median, and by about 0.3 e at most, in perchlorates, where our DFT code's match a calculation with all the electrons."}, "notes": ["Sites are numbered by element in the order of the structure's list, and are given only where an element's atoms differ by 0.05 e or more.", "A Bader charge is not an oxidation state: in a salt it's usually smaller, and in an alloy it also counts how the atoms share the space.", "Our own script averages the atoms' charges, and gives any maximum of the density on a bond between two like atoms of a non-metal or metalloid to those atoms.", "The remaining notes are on the crystal's structure and ground state.", "r²SCAN+U can choose the wrong magnetic order, or give one to a crystal that really has none.", "A U can give moments to a compound with one d electron that really has none, as it does the metal SrVO₃, and VO₂, whose ions really pair."], "structure": {"cell": {"a": 4.08, "b": 10.468, "c": 7.846, "beta": 96.7}, "sites": [["K", "2e", 0.4018, 0.25, 0.9445], ["V", "2e", 0.5538, 0.25, 0.4425], ["H", "2a", 0, 0, 0], ["Se", "4f", 0.2058, 0.5109, 0.3098], ["O", "2e", 0.9527, 0.25, 0.4527], ["O", "4f", 0.114, 0.5739, 0.1082], ["O", "4f", 0.4274, 0.1205, 0.2606], ["O", "4f", 0.4879, 0.1169, 0.6193]], "relaxed_in": "r²SCAN+U (U = 1 eV on V)", "starting_structure": "a calculated one from the Materials Project"}, "values": {"mean_charges_e": {"K": 0.89, "V": 2.16, "H": 0.65, "Se": 2.09, "O": -1.13}, "charges_of_unlike_sites_e": {"O1": -0.94, "O2": -1.18, "O3": -1.14, "O4": -1.15}, "mean_basin_volumes_Å3": {"K": 19.6, "V": 7.5, "H": 1.2, "Se": 14.2, "O": 15.4}}, "ground_state": {"method": "r²SCAN+U", "program": "our DFT code", "energy_above_hull_meV_per_atom": 0, "magnetic_order": "antiferromagnetic"}, "run_times": {"this_property": ["Our DFT code, r²SCAN+U single point with Bader charges (24 atoms, 120 k-points, spin-polarised): 63 s on 16 vCPUs (AMD EPYC)."]}}